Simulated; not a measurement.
{"formula": "Tm2H4S", "space_group": "R-3m", "property": "band gap", "method": {"name": "HSE06, without phonons or spin–orbit coupling", "program": "our DFT code", "known_error": "In our tests on six semiconductors with 4f electrons in the core, HSE06's gap was narrower than the measured one, mostly an edge of absorption, by 0.35 eV on average and by up to 0.6."}, "notes": ["HSE06's band edges were sought on its k-mesh, at points where the ground state's bands lie at or near their edges, and where its own levels pointed to a narrower gap. So a place that symmetry doesn't fix is usually taken from those bands, and is only rough.", "Real 4f levels can lie within the gap, and absorb light below it.", "Coordinates of k are in the reciprocal axes of the conventional cell.", "The remaining notes are on the crystal's structure and ground state.", "Tm is calculated as trivalent, with its 4f electrons held in the core, so their moment and levels are left out. Its PAW file is pslibrary's, regenerated with an added f projector that was set by agreement with VASP.", "Tm's empty 4f level may really lie below the conduction band, and narrow the gap."], "structure": {"cell": {"a": 3.634, "c": 20.477}, "sites": [["Tm", "6c", 0, 0, 0.2433], ["H", "6c", 0, 0, 0.1378], ["H", "6c", 0, 0, 0.4329], ["S", "3a", 0, 0, 0]], "relaxed_in": "r²SCAN", "starting_structure": "a guess, made by putting other elements into another crystal's structure, and relaxing or resizing it with learned potentials"}, "values": {"band_gap_eV": 1.79, "gap_type": "indirect", "valence_top_at": "Γ", "conduction_bottom_at": "near k = (0.14, 0.14, 0)", "least_direct_gap_eV": 2.1, "least_direct_gap_at": "Γ"}, "ground_state": {"method": "r²SCAN", "program": "our DFT code", "energy_above_hull_meV_per_atom": 0, "band_gap_eV": 1.46, "magnetic_order_without_4f_moments": "none"}, "run_times": {"this_property": ["Our DFT code, HSE06 single point with band energies (7 atoms, 256 k-points, bands at 2 k-points): 20 s on 16 vCPUs (AMD EPYC)."]}}